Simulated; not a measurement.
{"material": "amorphous Y₀.₇Zr₀.₃O₁.₄₁N₀.₁₆ on Si", "family": "amorphous insulators on silicon, germanium and other cubic channels", "design": {"channel": "Si", "host": "Y", "guest": "Zr", "share": 0.3, "nitrogen": 0.1}, "what": "one periodic stack of amorphous Y₀.₇Zr₀.₃O₁.₄₁N₀.₁₆ and Si(001), with two interfaces", "formula": "Y30Zr13N8O75Si88", "method": "A stack is periodic, with two abrupt interfaces on Si(001), and has no native oxide, interlayer, hydrogen or fixed charge. The insulator has just enough extra anions to take the electrons of the faces' cut bonds. The insulator was melted and quenched between the faces by the learned potential PET-MAD, with every mass set to 25 u, under restraints that keep the channel whole, its back bonds free of anions, the anions apart and the film unpolarised. Then r²SCAN relaxed it for up to about eight steps at one k-point, with the channel's inner planes held, and lined up the two sides by the potentials at their atoms. The insulator's edges are medians over 6 cells of the glass alone, which PET-MAD quenched and r²SCAN relaxed. They are from PBE0 with 1/ε∞ of exact exchange, in one snapshot of PET-MAD's zero-point and 300 K vibrations. The channel's edges are HSE06's at r²SCAN's lattice, with the valence edge raised as spin–orbit coupling raises r²SCAN's. The code is our DFT code, but for the channel's lattice and spin–orbit shift and the glass's ε∞, which are VASP's.", "check_against_measurements": {"summary": "This method failed its check, against internal photoemission from one group on 12 channels and photoemission from seven groups on silicon. Between channels, a change in the insulator's conduction edge over the channel's valence edge was 0.68 eV off (root mean square), where 0.5 was allowed and predicting no change gives 0.70. A change of insulator was 0.69 eV off for electrons, against 0.64, and 0.87 for holes, against 0.92. Without silica, both were about twice as far off as predicting no change. Against internal photoemission, the conduction edges of insulators other than silica lay 0.5 eV too low on silicon, on average, and 0.5 eV too high on germanium. Barriers for holes were 0.7 eV too high on average, and Al₂O₃'s and HfO₂'s on silicon 0.9 to 2.3 eV too high. Nine of the alloy channels weren't compared, SiGe among them. The channel's gap, which the barrier for electrons subtracts, is unchecked, as are the density, the permittivity and the bonds.", "properties": {}}, "caveats": ["The potential feels no long-range field, and it sets where the ions near the interface end up, and so the interface's dipole. Melting eight pairs again in r²SCAN moved their mean barriers by up to 0.7 eV, and the standard errors leave that out.", "A stack has a gap if r²SCAN gives it over 0.3 eV at its one k-point. The others are averaged in, and the mean is unsound if they are the majority.", "By our own rule, a cell is partly crystallised if its cations' strongest Bragg peak is over half a perfect crystal's. Glassy ones have 0.15 to 0.4 of it, and some lie between.", "The hybrid's gaps of these glasses can miss those of real films by about 2 eV either way. Silica's is 9.9 eV against a measured 8.9 (Afanas'ev and Stesmans, 2000)."], "against_photoemission": "This very pair wasn't compared. In the check's Y₂O₃ on Si, the insulator's conduction edge over the channel's valence edge is 0.13 eV below the median of 2 series of measurements (whose values span 0.4 eV), and the barrier for holes is 0.14 eV below the median of 2 series of measurements (whose values span 0.8 eV). Nitrogen moves the valence edge, and this design may miss by another amount.", "this_stack": {"electron_barrier_ev": 1.867, "hole_barrier_ev": 1.857, "r2scan_gap_at_one_k_point_ev": 1.152}, "mean_of_all_stacks": {"electron_barrier_ev": 1.477, "hole_barrier_ev": 2.247, "percent_with_a_gap": 100.0}, "partly_crystallised": false, "strongest_bragg_peak_of_the_cations": 0.29, "mean_atom_of_the_channel_faces": {"bonds_to_insulator_anions": 2.0, "bonds_to_insulator_cations": 0.0, "bonds_along_the_face": 0.0, "share_with_under_four_bonds": 0.0}, "largest_force_left_ev_angstrom": 0.099, "quench_ps": 13.8, "structure_from_learned_potential": {"lattice_angstrom": [[10.88, 0.0, 0.0], [0.0, 10.88, 0.0], [0.0, 0.0, 31.098]], "sites_fractional": [["Si", 0.0214, 0.0118, 0.44], ["Si", 0.2164, 0.2314, 0.4387], ["Si", 0.9697, 0.4729, 0.4415], ["Si", 0.2671, 0.766, 0.4326], ["Si", 0.4707, 0.9746, 0.435], ["Si", 0.7675, 0.2729, 0.4369], ["Si", 0.5199, 0.5233, 0.4356], ["Si", 0.7176, 0.7382, 0.4451], ["Si", 0.1157, 0.3765, 0.3946], ["Si", 0.3699, 0.1296, 0.3944], ["Si", 0.1231, 0.8761, 0.3927], ["Si", 0.3776, 0.625, 0.3914], ["Si", 0.6301, 0.3817, 0.3926], ["Si", 0.8747, 0.1225, 0.3963], ["Si", 0.6226, 0.8733, 0.3947], ["Si", 0.8697, 0.6296, 0.4007], ["Si", 0.9978, 0.247, 0.3503], ["Si", 0.2487, 0.0014, 0.3495], ["Si", 0.9954, 0.7471, 0.3521], ["Si", 0.2478, 0.4974, 0.3506], ["Si", 0.5012, 0.2524, 0.3509], ["Si", 0.7497, 0.9997, 0.3514], ["Si", 0.5012, 0.7511, 0.3487], ["Si", 0.7551, 0.507, 0.3505], ["Si", 0.125, 0.125, 0.3061], ["Si", 0.375, 0.375, 0.3061], ["Si", 0.125, 0.625, 0.3061], ["Si", 0.375, 0.875, 0.3061], ["Si", 0.625, 0.125, 0.3061], ["Si", 0.875, 0.375, 0.3061], ["Si", 0.625, 0.625, 0.3061], ["Si", 0.875, 0.875, 0.3061], ["Si", 0.0, 0.0, 0.2624], ["Si", 0.25, 0.25, 0.2624], ["Si", 0.0, 0.5, 0.2624], ["Si", 0.25, 0.75, 0.2624], ["Si", 0.5, 0.0, 0.2624], ["Si", 0.75, 0.25, 0.2624], ["Si", 0.5, 0.5, 0.2624], ["Si", 0.75, 0.75, 0.2624], ["Si", 0.125, 0.375, 0.2187], ["Si", 0.375, 0.125, 0.2187], ["Si", 0.125, 0.875, 0.2187], ["Si", 0.375, 0.625, 0.2187], ["Si", 0.625, 0.375, 0.2187], ["Si", 0.875, 0.125, 0.2187], ["Si", 0.625, 0.875, 0.2187], ["Si", 0.875, 0.625, 0.2187], ["Si", 0.0, 0.25, 0.1749], ["Si", 0.25, 0.0, 0.1749], ["Si", 0.0, 0.75, 0.1749], ["Si", 0.25, 0.5, 0.1749], ["Si", 0.5, 0.25, 0.1749], ["Si", 0.75, 0.0, 0.1749], ["Si", 0.5, 0.75, 0.1749], ["Si", 0.75, 0.5, 0.1749], ["Si", 0.125, 0.125, 0.1312], ["Si", 0.375, 0.375, 0.1312], ["Si", 0.125, 0.625, 0.1312], ["Si", 0.375, 0.875, 0.1312], ["Si", 0.625, 0.125, 0.1312], ["Si", 0.875, 0.375, 0.1312], ["Si", 0.625, 0.625, 0.1312], ["Si", 0.875, 0.875, 0.1312], ["Si", 0.002, 0.9984, 0.0854], ["Si", 0.2513, 0.2487, 0.0855], ["Si", 0.0004, 0.5019, 0.0872], ["Si", 0.2466, 0.7527, 0.0865], ["Si", 0.5022, 0.9982, 0.0847], ["Si", 0.7493, 0.251, 0.0906], ["Si", 0.4988, 0.5019, 0.0867], ["Si", 0.7503, 0.7503, 0.0842], ["Si", 0.1251, 0.3779, 0.0426], ["Si", 0.3807, 0.1289, 0.0391], ["Si", 0.1222, 0.8705, 0.0383], ["Si", 0.3741, 0.6296, 0.0433], ["Si", 0.6298, 0.3735, 0.0464], ["Si", 0.8676, 0.128, 0.0466], ["Si", 0.6243, 0.8715, 0.0373], ["Si", 0.8827, 0.6263, 0.0408], ["Si", 0.9671, 0.2749, 0.0041], ["Si", 0.2763, 0.9752, 0.9982], ["Si", 0.0221, 0.7196, 0.9899], ["Si", 0.2339, 0.5249, 0.9998], ["Si", 0.5375, 0.2403, 0.9968], ["Si", 0.7339, 0.0254, 0.9988], ["Si", 0.4753, 0.7615, 0.993], ["Si", 0.7687, 0.4792, 0.0026], ["Y", 0.2323, 0.2577, 0.9435], ["Y", 0.2559, 0.7177, 0.6993], ["O", 0.446, 0.1046, 0.749], ["O", 0.7551, 0.674, 0.7706], ["O", 0.707, 0.3328, 0.8168], ["O", 0.861, 0.1946, 0.5444], ["N", 0.8908, 0.512, 0.8651], ["O", 0.9317, 0.6235, 0.6562], ["O", 0.8914, 0.0988, 0.8793], ["O", 0.89, 0.0216, 0.6518], ["Y", 0.3598, 0.5314, 0.8011], ["Y", 0.9957, 0.9961, 0.93], ["O", 0.1984, 0.0913, 0.8147], ["Zr", 0.2148, 0.2639, 0.8445], ["O", 0.2616, 0.9333, 0.5592], ["O", 0.4515, 0.2068, 0.5472], ["Y", 0.2131, 0.5903, 0.9051], ["O", 0.1446, 0.3909, 0.8924], ["O", 0.6172, 0.6261, 0.4554], ["O", 0.3407, 0.207, 0.8884], ["O", 0.1475, 0.1166, 0.6073], ["Y", 0.766, 0.1341, 0.6109], ["O", 0.437, 0.9402, 0.8434], ["N", 0.8884, 0.4752, 0.7705], ["O", 0.8864, 0.4922, 0.5707], ["O", 0.3496, 0.4563, 0.5592], ["O", 0.2335, 0.8758, 0.7543], ["Y", 0.481, 0.2445, 0.4823], ["O", 0.7132, 0.2268, 0.7347], ["O", 0.436, 0.0159, 0.6181], ["O", 0.2092, 0.7074, 0.4757], ["Y", 0.7711, 0.0317, 0.7213], ["O", 0.6346, 0.5117, 0.8807], ["O", 0.1136, 0.8659, 0.6676], ["O", 0.3528, 0.2937, 0.6303], ["O", 0.9543, 0.7673, 0.9454], ["O", 0.3308, 0.5487, 0.7297], ["Y", 0.2416, 0.1452, 0.7445], ["O", 0.0444, 0.0743, 0.7277], ["N", 0.7094, 0.7372, 0.8538], ["O", 0.8581, 0.0962, 0.7876], ["Zr", 0.2491, 0.9639, 0.6297], ["O", 0.507, 0.7792, 0.5709], ["O", 0.3796, 0.8752, 0.9804], ["O", 0.0373, 0.5075, 0.4867], ["O", 0.8714, 0.8272, 0.7106], ["Zr", 0.9363, 0.3616, 0.531], ["O", 0.1225, 0.12, 0.4513], ["O", 0.6292, 0.1273, 0.9834], ["Y", 0.2554, 0.2481, 0.5694], ["O", 0.6613, 0.9267, 0.7697], ["O", 0.5011, 0.6892, 0.9467], ["O", 0.5129, 0.0307, 0.4813], ["Y", 0.1194, 0.8245, 0.5308], ["O", 0.8172, 0.9816, 0.9599], ["O", 0.1746, 0.3001, 0.7014], ["Zr", 0.0463, 0.8867, 0.7335], ["O", 0.0661, 0.6848, 0.7354], ["Zr", 0.72, 0.5343, 0.8186], ["Y", 0.0425, 0.1744, 0.663], ["Y", 0.1755, 0.792, 0.8203], ["O", 0.4594, 0.5272, 0.6478], ["O", 0.7443, 0.8057, 0.4909], ["Y", 0.9497, 0.2911, 0.8948], ["O", 0.6337, 0.0281, 0.6713], ["O", 0.6977, 0.5388, 0.9613], ["N", 0.7308, 0.7856, 0.6233], ["Y", 0.5098, 0.3818, 0.5919], ["O", 0.1949, 0.6501, 0.5565], ["O", 0.5562, 0.4977, 0.7827], ["Zr", 0.8996, 0.8261, 0.6401], ["Zr", 0.5174, 0.4964, 0.9275], ["O", 0.4494, 0.4514, 0.474], ["O", 0.4845, 0.7694, 0.7112], ["O", 0.509, 0.3229, 0.9542], ["N", 0.8712, 0.3644, 0.4623], ["O", 0.9772, 0.9552, 0.4862], ["Y", 0.3659, 0.6404, 0.5962], ["Y", 0.4565, 0.9034, 0.77], ["O", 0.8692, 0.3766, 0.9815], ["Zr", 0.8857, 0.6235, 0.7224], ["Y", 0.549, 0.8556, 0.6479], ["Y", 0.0541, 0.5794, 0.601], ["O", 0.3969, 0.5442, 0.8785], ["O", 0.2773, 0.7795, 0.8856], ["Y", 0.4694, 0.975, 0.5509], ["O", 0.3673, 0.8715, 0.4482], ["N", 0.0165, 0.2885, 0.8209], ["Y", 0.4764, 0.7576, 0.8682], ["O", 0.1078, 0.3771, 0.5537], ["O", 0.3289, 0.3216, 0.7965], ["Zr", 0.8392, 0.2811, 0.7791], ["O", 0.1682, 0.59, 0.8293], ["O", 0.7331, 0.5344, 0.695], ["N", 0.1335, 0.6199, 0.9744], ["O", 0.0893, 0.9254, 0.8704], ["Y", 0.7786, 0.0364, 0.5049], ["O", 0.6837, 0.2015, 0.473], ["O", 0.4611, 0.3413, 0.7102], ["O", 0.2867, 0.0682, 0.6815], ["Y", 0.691, 0.7074, 0.5608], ["Y", 0.4792, 0.1598, 0.6714], ["Zr", 0.3048, 0.4174, 0.6792], ["Y", 0.7776, 0.4512, 0.6335], ["Y", 0.536, 0.2787, 0.7714], ["O", 0.6767, 0.0084, 0.5603], ["Y", 0.8028, 0.6493, 0.9096], ["O", 0.3943, 0.7253, 0.8045], ["O", 0.9895, 0.7774, 0.5828], ["O", 0.1131, 0.1556, 0.8901], ["Zr", 0.0035, 0.0596, 0.8286], ["Zr", 0.0134, 0.4816, 0.8188], ["O", 0.3095, 0.4638, 0.9579], ["Y", 0.2814, 0.0019, 0.8826], ["O", 0.8979, 0.2876, 0.6375], ["O", 0.0226, 0.2117, 0.9603], ["N", 0.9757, 0.8752, 0.7972], ["O", 0.2112, 0.5601, 0.6473], ["Y", 0.5443, 0.5716, 0.7129], ["O", 0.6377, 0.2765, 0.6298], ["O", 0.2189, 0.0361, 0.954], ["O", 0.2684, 0.2822, 0.4848], ["Y", 0.2374, 0.5069, 0.5053], ["O", 0.3391, 0.7954, 0.6403], ["O", 0.643, 0.5248, 0.582], ["Zr", 0.784, 0.8302, 0.8031]]}, "structure_after_r2scan": {"lattice_angstrom": [[10.88, 0.0, 0.0], [0.0, 10.88, 0.0], [0.0, 0.0, 31.098]], "sites_fractional": [["Si", 0.0204, 0.0125, 0.4401], ["Si", 0.2158, 0.2302, 0.4388], ["Si", 0.9711, 0.4716, 0.4417], ["Si", 0.268, 0.766, 0.4329], ["Si", 0.4694, 0.9747, 0.4352], ["Si", 0.7668, 0.2732, 0.4376], ["Si", 0.5194, 0.5237, 0.4356], ["Si", 0.716, 0.7379, 0.4449], ["Si", 0.1155, 0.3757, 0.3948], ["Si", 0.3688, 0.1291, 0.3944], ["Si", 0.1227, 0.8757, 0.3932], ["Si", 0.3772, 0.625, 0.3914], ["Si", 0.6299, 0.3816, 0.3928], ["Si", 0.8733, 0.1225, 0.3966], ["Si", 0.621, 0.8734, 0.3948], ["Si", 0.87, 0.6297, 0.4016], ["Si", 0.9974, 0.2462, 0.3503], ["Si", 0.2479, 0.0004, 0.3495], ["Si", 0.9952, 0.7468, 0.3521], ["Si", 0.2476, 0.4969, 0.3505], ["Si", 0.5009, 0.2523, 0.3509], ["Si", 0.7493, 0.9991, 0.3513], ["Si", 0.5008, 0.7506, 0.3486], ["Si", 0.7553, 0.5073, 0.3507], ["Si", 0.125, 0.125, 0.3061], ["Si", 0.375, 0.375, 0.3061], ["Si", 0.125, 0.625, 0.3061], ["Si", 0.375, 0.875, 0.3061], ["Si", 0.625, 0.125, 0.3061], ["Si", 0.875, 0.375, 0.3061], ["Si", 0.625, 0.625, 0.3061], ["Si", 0.875, 0.875, 0.3061], ["Si", 0.0, 0.0, 0.2624], ["Si", 0.25, 0.25, 0.2624], ["Si", 0.0, 0.5, 0.2624], ["Si", 0.25, 0.75, 0.2624], ["Si", 0.5, 0.0, 0.2624], ["Si", 0.75, 0.25, 0.2624], ["Si", 0.5, 0.5, 0.2624], ["Si", 0.75, 0.75, 0.2624], ["Si", 0.125, 0.375, 0.2187], ["Si", 0.375, 0.125, 0.2187], ["Si", 0.125, 0.875, 0.2187], ["Si", 0.375, 0.625, 0.2187], ["Si", 0.625, 0.375, 0.2187], ["Si", 0.875, 0.125, 0.2187], ["Si", 0.625, 0.875, 0.2187], ["Si", 0.875, 0.625, 0.2187], ["Si", 0.0, 0.25, 0.1749], ["Si", 0.25, 0.0, 0.1749], ["Si", 0.0, 0.75, 0.1749], ["Si", 0.25, 0.5, 0.1749], ["Si", 0.5, 0.25, 0.1749], ["Si", 0.75, 0.0, 0.1749], ["Si", 0.5, 0.75, 0.1749], ["Si", 0.75, 0.5, 0.1749], ["Si", 0.125, 0.125, 0.1312], ["Si", 0.375, 0.375, 0.1312], ["Si", 0.125, 0.625, 0.1312], ["Si", 0.375, 0.875, 0.1312], ["Si", 0.625, 0.125, 0.1312], ["Si", 0.875, 0.375, 0.1312], ["Si", 0.625, 0.625, 0.1312], ["Si", 0.875, 0.875, 0.1312], ["Si", 0.0033, 0.9973, 0.0858], ["Si", 0.2524, 0.2474, 0.0856], ["Si", 0.0009, 0.5012, 0.0874], ["Si", 0.2474, 0.7514, 0.0867], ["Si", 0.503, 0.997, 0.0848], ["Si", 0.7503, 0.2499, 0.0909], ["Si", 0.4993, 0.5011, 0.0873], ["Si", 0.7507, 0.7498, 0.0846], ["Si", 0.1255, 0.376, 0.0432], ["Si", 0.3819, 0.1278, 0.0392], ["Si", 0.1217, 0.8682, 0.0384], ["Si", 0.3742, 0.6263, 0.0437], ["Si", 0.6291, 0.3723, 0.0472], ["Si", 0.8695, 0.1263, 0.0473], ["Si", 0.625, 0.8699, 0.0376], ["Si", 0.883, 0.6265, 0.0412], ["Si", 0.9685, 0.2727, 0.0047], ["Si", 0.2766, 0.973, 0.9993], ["Si", 0.0236, 0.7172, 0.99], ["Si", 0.2338, 0.5217, 0.0003], ["Si", 0.5396, 0.238, 0.9977], ["Si", 0.7368, 0.0242, 0.9998], ["Si", 0.4743, 0.7588, 0.994], ["Si", 0.7686, 0.478, 0.0041], ["Y", 0.2315, 0.2547, 0.9434], ["Y", 0.2586, 0.7128, 0.6995], ["O", 0.449, 0.0997, 0.7493], ["O", 0.7632, 0.669, 0.7717], ["O", 0.7117, 0.3267, 0.8167], ["O", 0.8638, 0.1928, 0.5446], ["N", 0.8942, 0.5049, 0.8648], ["O", 0.9361, 0.6181, 0.6562], ["O", 0.8949, 0.0922, 0.8789], ["O", 0.8927, 0.0165, 0.6526], ["Y", 0.3633, 0.5254, 0.8013], ["Y", 0.9975, 0.9916, 0.9297], ["O", 0.2015, 0.0868, 0.8145], ["Zr", 0.2176, 0.2566, 0.8449], ["O", 0.2631, 0.9286, 0.5598], ["O", 0.4508, 0.2041, 0.5473], ["Y", 0.2155, 0.5851, 0.9051], ["O", 0.1473, 0.3854, 0.8922], ["O", 0.616, 0.626, 0.4561], ["O", 0.3415, 0.2003, 0.8894], ["O", 0.1506, 0.1139, 0.608], ["Y", 0.7683, 0.129, 0.6117], ["O", 0.4358, 0.9344, 0.8433], ["N", 0.8904, 0.4685, 0.7706], ["O", 0.8867, 0.4881, 0.5708], ["O", 0.3515, 0.4535, 0.5597], ["O", 0.2364, 0.8689, 0.7545], ["Y", 0.481, 0.2447, 0.4827], ["O", 0.7153, 0.2197, 0.7345], ["O", 0.4377, 0.0126, 0.6181], ["O", 0.2112, 0.7052, 0.476], ["Y", 0.7717, 0.024, 0.7211], ["O", 0.6385, 0.5118, 0.8813], ["O", 0.1162, 0.8631, 0.6677], ["O", 0.3553, 0.2903, 0.6307], ["O", 0.956, 0.7643, 0.9456], ["O", 0.3337, 0.5441, 0.7302], ["Y", 0.2454, 0.1431, 0.7446], ["O", 0.0489, 0.0698, 0.7292], ["N", 0.7136, 0.7342, 0.8541], ["O", 0.8587, 0.0887, 0.7882], ["Zr", 0.252, 0.9603, 0.6297], ["O", 0.511, 0.7771, 0.5718], ["O", 0.3797, 0.8729, 0.9812], ["O", 0.0405, 0.5035, 0.4871], ["O", 0.8755, 0.8219, 0.7109], ["Zr", 0.9387, 0.359, 0.5309], ["O", 0.1211, 0.1203, 0.4525], ["O", 0.6329, 0.1265, 0.9841], ["Y", 0.2564, 0.2466, 0.57], ["O", 0.6627, 0.9192, 0.7695], ["O", 0.5018, 0.6859, 0.948], ["O", 0.5139, 0.0311, 0.4813], ["Y", 0.1206, 0.8208, 0.5307], ["O", 0.8203, 0.9796, 0.9611], ["O", 0.1767, 0.2969, 0.7016], ["Zr", 0.05, 0.8815, 0.734], ["O", 0.0696, 0.6791, 0.7353], ["Zr", 0.7254, 0.5281, 0.8183], ["Y", 0.0448, 0.1688, 0.6639], ["Y", 0.1811, 0.7873, 0.8207], ["O", 0.4616, 0.5237, 0.6483], ["O", 0.7435, 0.8046, 0.491], ["Y", 0.9501, 0.2856, 0.8936], ["O", 0.6359, 0.0244, 0.6708], ["O", 0.6992, 0.5358, 0.9622], ["N", 0.7347, 0.7831, 0.6235], ["Y", 0.5119, 0.3787, 0.5922], ["O", 0.1979, 0.648, 0.5569], ["O", 0.5598, 0.4922, 0.783], ["Zr", 0.9034, 0.8196, 0.6402], ["Zr", 0.5209, 0.4936, 0.928], ["O", 0.4483, 0.4527, 0.4742], ["O", 0.4875, 0.7647, 0.7112], ["O", 0.511, 0.3202, 0.955], ["N", 0.8712, 0.3649, 0.4625], ["O", 0.9762, 0.9546, 0.4861], ["Y", 0.3685, 0.6376, 0.5965], ["Y", 0.459, 0.898, 0.7701], ["O", 0.8689, 0.3749, 0.9842], ["Zr", 0.8894, 0.6176, 0.7225], ["Y", 0.5515, 0.8512, 0.6474], ["Y", 0.0572, 0.5728, 0.6005], ["O", 0.4, 0.5401, 0.8793], ["O", 0.2808, 0.7734, 0.8863], ["Y", 0.471, 0.973, 0.5508], ["O", 0.3673, 0.8711, 0.4496], ["N", 0.0188, 0.2817, 0.8211], ["Y", 0.4796, 0.7528, 0.8682], ["O", 0.1087, 0.3774, 0.5556], ["O", 0.3317, 0.3167, 0.7975], ["Zr", 0.8423, 0.2736, 0.7784], ["O", 0.1719, 0.5852, 0.8297], ["O", 0.7358, 0.5306, 0.6952], ["N", 0.1343, 0.6169, 0.9751], ["O", 0.0939, 0.9206, 0.8706], ["Y", 0.7785, 0.0366, 0.5048], ["O", 0.6841, 0.2036, 0.4745], ["O", 0.462, 0.3357, 0.7109], ["O", 0.2892, 0.0645, 0.6818], ["Y", 0.6947, 0.7042, 0.5607], ["Y", 0.481, 0.1562, 0.6714], ["Zr", 0.3071, 0.414, 0.6795], ["Y", 0.7796, 0.4462, 0.6337], ["Y", 0.5396, 0.2729, 0.7717], ["O", 0.6768, 0.0084, 0.5604], ["Y", 0.8054, 0.643, 0.9095], ["O", 0.3983, 0.7194, 0.8049], ["O", 0.9916, 0.7728, 0.5828], ["O", 0.1153, 0.1493, 0.8903], ["Zr", 0.007, 0.0543, 0.8283], ["Zr", 0.0173, 0.4751, 0.8183], ["O", 0.3089, 0.4583, 0.959], ["Y", 0.2841, 0.9961, 0.8839], ["O", 0.8996, 0.2824, 0.6388], ["O", 0.0227, 0.2121, 0.9603], ["N", 0.9809, 0.8697, 0.7977], ["O", 0.2138, 0.5554, 0.6474], ["Y", 0.5467, 0.567, 0.713], ["O", 0.6403, 0.2729, 0.6298], ["O", 0.2182, 0.0327, 0.9552], ["O", 0.2684, 0.2818, 0.4849], ["Y", 0.2407, 0.5051, 0.5054], ["O", 0.3417, 0.7918, 0.6407], ["O", 0.6437, 0.523, 0.5826], ["Zr", 0.7878, 0.8271, 0.8036]]}, "definitions": "The barrier for holes is the channel's valence edge less the insulator's, and that for electrons is the insulator's conduction edge less the channel's. By our own rule, the glass's valence edge passes over one filled level for every 20 anions, which in oxides usually puts it 0.2 to 0.7 eV under the highest, and with nitrogen can put it further. Its conduction edge passes over up to as many empty levels that are spread over fewer than ten atoms.", "run_times": ["r²SCAN and HSE06 on the channel's crystal in our DFT code (8 atoms): 26 s on 16 vCPUs (Intel Xeon).", "melt, quench and vibrations of the glass with PET-MAD, 6 runs (103 atoms): 880 to 2,681 s each on 4 vCPUs (AMD EPYC, Intel Xeon).", "r²SCAN relaxation of the glass in our DFT code, 6 runs (103 atoms): 172 to 468 s each on 16 vCPUs (AMD EPYC, Intel Xeon).", "levels of the glass in our DFT code, once with HSE06 and twice with dielectric-dependent PBE0, 6 runs (103 atoms): 331 to 553 s each on 16 vCPUs (AMD EPYC, Intel Xeon).", "melt and quench of the insulator on the channel with PET-MAD, 10 runs (214 atoms): 528 to 1,082 s each on 16 vCPUs (AMD EPYC, Intel Xeon).", "r²SCAN relaxation of the stack in our DFT code, 10 runs (214 atoms): 134 to 259 s each on 16 vCPUs (AMD EPYC, Intel Xeon)."]}